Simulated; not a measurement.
{"formula": "C12H14N2O4SZn", "space_group": "P-1", "property": "spin–orbit splittings at the band edges", "method": {"name": "r²SCAN with spin–orbit coupling", "program": "dft", "known_error": "In our tests on 11 semiconductors with no atom heavier than tellurium, r²SCAN's split-off energies were typically 5% under the measured ones (in Carrier and Wei, arXiv:cond-mat/0403409), while its gaps are usually too narrow, and its spin splittings have had only one test against measurement (Sakano et al., arXiv:1205.3005)."}, "notes": ["The bands, and so the gap, were made self-consistent with spin–orbit coupling, with no atom moved.", "The crystal has an inversion, which with time reversal keeps every level twofold, so no band's spins are split.", "Coordinates of k are in the reciprocal axes of the conventional cell.", "The remaining notes are on the crystal's structure and ground state.", "In a crystal of molecules, the gap in r²SCAN+rVV10 was typically 35 to 45% narrower than by G₀W₀ in our tests."], "values": {"r²SCAN_gap_without_the_coupling_eV": 2.34, "r²SCAN_gap_with_the_coupling_eV": 2.34, "valence_top_at": "zone-boundary point k = (0, 0.5, 0)", "conduction_bottom_at": "Γ", "valence_spin_splitting_meV": 0, "valence_spin_splitting_coefficient_α_eV_Å": 0, "conduction_spin_splitting_meV": 0, "conduction_spin_splitting_coefficient_α_eV_Å": 0}, "structure": {"cell": {"a": 7.171, "b": 9.531, "c": 10.947, "alpha": 114.02, "beta": 96.45, "gamma": 105.31}, "sites": [["N", "2i", 0.0878, 0.3287, 0.3817], ["N", "2i", 0.2506, 0.4581, 0.6488], ["H", "2i", 0.0223, 0.7426, 0.9484], ["H", "2i", 0.1047, 0.8698, 0.7926], ["H", "2i", 0.1459, 0.6286, 0.1234], ["H", "2i", 0.1652, 0.1421, 0.7772], ["H", "2i", 0.2756, 0.0303, 0.009], ["H", "2i", 0.2285, 0.0268, 0.1649], ["H", "2i", 0.2301, 0.4698, 0.0231], ["H", "2i", 0.2711, 0.4317, 0.8255], ["H", "2i", 0.3065, 0.0563, 0.7196], ["H", "2i", 0.3982, 0.649, 0.1692], ["H", "2i", 0.394, 0.6782, 0.4046], ["H", "2i", 0.4233, 0.9655, 0.1022], ["H", "2i", 0.481, 0.7912, 0.6147], ["H", "2i", 0.5123, 0.7167, 0.9761], ["Zn", "2i", 0.0724, 0.2241, 0.5162], ["C", "2i", 0.0026, 0.2525, 0.2464], ["C", "2i", 0.0495, 0.324, 0.1612], ["C", "2i", 0.1918, 0.4802, 0.2167], ["C", "2i", 0.2232, 0.4802, 0.438], ["C", "2i", 0.2464, 0.561, 0.1279], ["C", "2i", 0.2798, 0.5584, 0.3581], ["C", "2i", 0.3078, 0.5551, 0.5884], ["C", "2i", 0.3219, 0.5169, 0.7842], ["C", "2i", 0.344, 0.0517, 0.1119], ["C", "2i", 0.4375, 0.7148, 0.6645], ["C", "2i", 0.4542, 0.6744, 0.8665], ["C", "2i", 0.4857, 0.2232, 0.194], ["O", "2i", 0.03, 0.826, 0.3174], ["O", "2i", 0.2225, 0.8955, 0.5362], ["O", "2i", 0.261, 0.1089, 0.4602], ["O", "2i", 0.2862, 0.1245, 0.8082], ["S", "2i", 0.2421, 0.9292, 0.4099]], "relaxed_in": "r²SCAN+rVV10", "starting_structure": "a measured one from the Crystallography Open Database"}, "ground_state": {"method": "r²SCAN+rVV10", "program": "dft", "energy_above_hull_meV_per_atom": 181, "magnetic_order": "none"}, "notes_on_the_results": {"notes": ["Without the coupling, neither edge is a threefold level that lies clear of the other bands, so no split-off energy is given.", "The remaining notes are on the crystal's structure and ground state.", "Its volume ends 6% smaller than in the measured structure from which it began. The calculation leaves out thermal and zero-point expansion."]}, "run_times": {"this_property": ["r²SCAN single point, 2 runs (68 atoms): 13 s (24 k-points) and 14 s (72 k-points) on 16 vCPUs.", "r²SCAN single point with band energies, 2 runs (68 atoms, 24 k-points): 18 s (bands at 76 k-points) and 18 s (bands at 14 k-points) on 16 vCPUs.", "r²SCAN+SOC single point with band energies (68 atoms, 24 k-points, with a search for the band edges over many further k-points): 39 s on 16 vCPUs (Intel Xeon).", "Together these used 27 vCPU-minutes."]}}